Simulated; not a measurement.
{"formula": "AgMnSe2", "space_group": "P-3m1", "property": "electric field gradients and quadrupole couplings", "method": {"name": "r²SCAN", "program": "dft", "known_error": "In our tests on 74 crystals, none a known magnet or with a U, 83 quadrupole couplings lay typically 10% from the measured ones, but small ones can be far off, and in four salts with nearly degenerate d orbitals Fe's Mössbauer splittings were mostly 1.6 to 3 times too large."}, "notes": ["The gradients are for atoms at rest. Vzz is the tensor's principal value of largest size. A coupling is the size of eQVzz/h, for the isotope's tabulated quadrupole moment Q (Stone, IAEA, INDC(NDS)-0833, 2021).", "The gradients are those of the magnetic state, whose order, uneven filling of the orbitals or slight distortion can give a site a gradient or an asymmetry that the structure's symmetry forbids. Where it makes a site's atoms differ, the largest is given. An NQR line leaves out the hyperfine field of that order, which would split it.", "The remaining notes are on the crystal's structure and ground state.", "Without a U, r²SCAN can turn an insulating sulfide or selenide with moments into a metal, as r²SCAN did GaV₄S₈ in our tests, though most such metals had no gap in HSE06 either.", "r²SCAN can give a metal moments that are too large, or that the real one lacks, and can choose the wrong order."], "caution": "Some of these results are doubtful; see the notes after them.", "structure": {"cell": {"a": 3.82, "c": 6.427}, "sites": [["Ag", "1a", 0, 0, 0], ["Mn", "1b", 0, 0, 0.5], ["Se", "2d", "1/3", "2/3", 0.2766]], "relaxed_in": "r²SCAN", "starting_structure": "a calculated one from the Alexandria database"}, "values": {"sites": {"Ag": {"Vzz_1e21_V_per_m2": -0.92, "asymmetry": 0.0}, "Mn": {"Vzz_1e21_V_per_m2": 0.55, "asymmetry": 0.0, "Vzz_axis": "along c", "isotope": "55Mn", "quadrupole_coupling_size_MHz": 4.39, "highest_NQR_line_MHz": 1.32}, "Se": {"Vzz_1e21_V_per_m2": -3.81, "asymmetry": 0.0}}}, "ground_state": {"method": "r²SCAN", "program": "dft", "energy_above_hull_meV_per_atom": 26, "magnetic_order": "ferromagnetic"}, "notes_on_the_results": {"notes": ["By Löwdin's projections, Mn's d orbitals hold 5.37 electrons, and dxy + dx²−y² − (dxz + dyz)/2 − dz² is 0.00, with z along the axis of Vzz. These counts move charge from anions to cations, so they compare only between sites with like neighbours, and to about 0.03 electron. A positive imbalance makes Vzz more positive, but uneven p orbitals, which aren't counted, often outweigh it.", "At Ag and Se, a coarser mesh of k-points may change the gradient by up to a quarter, or by 0.04 × 10²¹ V/m² where it is small.", "The remaining notes are on the crystal's structure and ground state.", "The Mn ions lie on a symmetry axis and, by a rough count from the net moment, may have their d level partly filled, and no run started from a Jahn–Teller distortion that alternates from ion to ion. So r²SCAN could have missed a gap that needs such a distortion, or an order of the orbitals or charges."]}, "run_times": {"this_property": ["r²SCAN single point with electric field gradients, 2 runs (4 atoms, spin-polarised): 47 s (5,733 k-points) and 1.8 min (15,138 k-points) on 16 vCPUs (Intel Xeon).", "r²SCAN single point (4 atoms, 3,179 k-points, spin-polarised): 44 s on 16 vCPUs (Intel Xeon).", "Together these used 53 vCPU-minutes."]}}